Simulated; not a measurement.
{"formula": "Cs2AgNbSe4", "space_group": "Fddd", "property": "orbital make-up of the electronic states", "method": {"name": "r²SCAN+rVV10, with Löwdin's projections of the states", "program": "our DFT code", "known_error": "In our tests on 61 crystals, our DFT code and VASP agreed within 0.05 eV on a centre and 1 point on a share nine times in ten, but another choice of orbitals often changes a share by 10 to 60% of itself, and typically moves a centre by 0.1 eV, or by 0.3 for an early metal's d and 0.7 for a metal's p."}, "notes": ["Our DFT code projects the states on free atoms' orbitals, made orthogonal by Löwdin's method, and our own script averages over energy, so counts and shares are approximate.", "A shell's centre is the mean energy of the middle 80% of its filled states, over all its element's atoms, and its marks are the means around their 10% and 90% points. Its count includes its share of the bonds, so a formally empty shell has one too.", "Energies are from the valence-band top, and states are counted down to −12 eV, or −17 for Cs 5p, Nb 4d and Se 4p. A shell may have gaps between its marks, so its centre is a mean and needn't be a level. Weight in a distant band can pull a mark far out, and the centre too.", "The shares of the highest filled and the lowest empty state are means over any states that are degenerate with them. Those within 0.3 eV can differ, since a flatter band nearby can outweigh that state.", "The rest of the states lies in shells that aren't named, such as most elements' outer s, or in no orbital, as between the atoms. Most metals' empty p shells aren't projected on, so their neighbours' counts and shares take in part of that weight.", "The empty d shell of Cs isn't projected on, so the other atoms' shares take in part of that weight.", "These states are calculated without spin–orbit coupling, which would split Cs 5p and Se 4p.", "The remaining notes are on the crystal's structure and ground state.", "r²SCAN+rVV10 puts Cu's and Ag's filled d levels too high, so such a compound's gap is typically 0.6 to 1.1 eV too narrow, and can close."], "structure": {"origin_choice": 2, "cell": {"a": 6.097, "b": 14.423, "c": 25.071}, "sites": [["Cs", "16g", 0.125, 0.125, 0.4442], ["Ag", "8a", 0.125, 0.125, 0.125], ["Nb", "8b", 0.125, 0.125, 0.625], ["Se", "32h", 0.0965, 0.2761, 0.9316]], "relaxed_in": "r²SCAN+rVV10", "starting_structure": "a measured one from the Crystallography Open Database"}, "values": {"filled_shells": {"Cs 5p": {"electrons_per_atom": 6.0, "centre_eV": -7.94, "lower_mark_eV": -8.1, "upper_mark_eV": -7.8}, "Ag 4d": {"electrons_per_atom": 9.8, "centre_eV": -3.56, "lower_mark_eV": -4.2, "upper_mark_eV": -1.4}, "Nb 4d": {"electrons_per_atom": 4.0, "centre_eV": null, "lower_mark_eV": null, "upper_mark_eV": -1.6}, "Se 4p": {"electrons_per_atom": 4.7, "centre_eV": -1.8, "lower_mark_eV": -3.6, "upper_mark_eV": -0.4}}, "shares_within_0.3_eV_of_the_valence_band_top_percent": {"Se 4p": 84, "Ag 4d": 13, "Nb 4d": 1, "the rest": 3}, "shares_within_0.3_eV_of_the_conduction_band_bottom_percent": {"Nb 4d": 58, "Se 4p": 30, "Ag 4d": 2, "the rest": 10}, "shares_of_the_highest_filled_state_percent": {"Se 4p": 85, "Ag 4d": 13, "the rest": 2}, "shares_of_the_lowest_empty_state_percent": {"Nb 4d": 61, "Se 4p": 22, "Ag 4d": 1, "the rest": 17}}, "ground_state": {"method": "r²SCAN+rVV10", "program": "our DFT code", "energy_above_hull_meV_per_atom": 0, "magnetic_order": "none"}, "notes_on_the_results": {"notes": ["Part of Nb 4d lies far down, among the s bands, which pull its lower mark down to −7.5 eV, and can pull its centre too, which comes out at −2.41 eV, so neither is given as a value.", "The highest energy at which Cs 5p holds most of the states is −7.78 eV, and the next band begins 3.15 eV above that."]}, "run_times": {"this_property": ["Our DFT code, r²SCAN+rVV10 single point with density of states (16 atoms, 5×5×5 k-mesh, 10×10×10 k-mesh for the density of states): 73 s on 16 vCPUs (AMD EPYC)."]}}